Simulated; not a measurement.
{"material": "amorphous Ga₀.₉B₀.₁O₁.₅ on 4H-SiC", "family": "amorphous insulators on GaN and silicon carbide", "design": {"channel": "4H-SiC", "host": "Ga", "guest": "B", "share": 0.1, "nitrogen": 0}, "what": "one periodic stack of amorphous Ga₀.₉B₀.₁O₁.₅ and 4H-SiC(0001), with two interfaces", "formula": "Ga43B5C120H24O84Si120", "method": "Quenched from the melt with the learned potential PET-MAD, and partly relaxed in r²SCAN with the channel's inner planes held. The barriers use this stack's line-up, HSE06 edges for the channel, and dielectric-dependent PBE0 edges for the vibrating glass. The channel is two mirrored halves, whose backs are capped with hydrogen and face each other across a gap.", "check_against_measurements": {"summary": "Barriers for holes were compared with 18 photoemission values from three groups, mostly of simple oxides on GaN. A change of insulator within one group's values was 0.63 eV off, against 1.03 eV for predicting no change, but among the metal oxides alone it was hardly better than predicting no change. Barriers for electrons failed the same check (1.6 eV off, no better than no change), and oxynitrides, the interface's own dipole and the other properties are unchecked.", "properties": {"barrier for holes": {"bar": "missed, with an error in a change of 0.63 eV, where 0.5 was allowed and predicting no change gives 1.03", "least_change_taken_as_resolved": "0.65 eV"}}, "failed": {"barrier for electrons": "an error in a change of 1.63 eV, against a bar of 0.50 and 1.60 for predicting no change"}}, "known_limit": "Against 12 measured cases on GaN and SiC, ten of this method's conduction edges were within about 0.8 eV, as often high as low. MgO's was about 3 eV too low, and that of an oxide of Al and Ti 1.5 eV too high. So a change in the barrier for electrons between insulators was no better than predicting none.", "caveats": ["By our own rule, a cell is partly crystallised if its cations' strongest Bragg peak is over half a perfect crystal's. Glassy ones have 0.15 to 0.4 of it, and some lie between.", "The hybrid's gaps of these glasses can miss those of real films by about 2 eV either way. Silica's is 9.9 eV against a measured 8.9 (Afanas'ev and Stesmans, 2000), and MgO's barriers on GaN are 2.3 eV for holes and 0.1 for electrons, against a measured 1.2 and 2.8 (Supardan and colleagues, 2019)."], "quench_ps": 14.1, "partly_crystallised": false, "strongest_bragg_peak_of_the_cations": 0.232, "barriers_ev": {"electrons": -1.354, "holes": 3.345}, "r2scan_gap_at_one_k_point_ev": 1.103, "largest_force_left_ev_angstrom": 0.117, "structure_from_learned_potential": {"lattice_angstrom": [[9.228, 5.328, 0.0], [-9.228, 5.328, 0.0], [0.0, 0.0, 46.932]], "sites_fractional": [["Si", 0.9976, 0.5016, 0.585], ["Si", 0.1668, 0.8398, 0.5847], ["Si", 0.9956, 0.9956, 0.5846], ["Si", 0.1624, 0.3319, 0.5844], ["Si", 0.3325, 0.6743, 0.5854], ["Si", 0.3329, 0.1696, 0.5839], ["Si", 0.4971, 0.4989, 0.5832], ["Si", 0.666, 0.8355, 0.5824], ["Si", 0.5034, 0.0055, 0.5823], ["Si", 0.6668, 0.3344, 0.5843], ["Si", 0.8288, 0.6644, 0.583], ["Si", 0.8332, 0.1695, 0.5835], ["C", 0.1654, 0.6705, 0.5716], ["C", 0.3332, 0.0028, 0.5702], ["C", 0.1635, 0.1644, 0.5711], ["C", 0.3306, 0.5031, 0.5717], ["C", 0.4993, 0.8352, 0.5701], ["C", 0.4994, 0.3342, 0.5703], ["C", 0.663, 0.6666, 0.5699], ["C", 0.8337, 0.002, 0.5703], ["C", 0.669, 0.1708, 0.5696], ["C", 0.8317, 0.5, 0.5702], ["C", 0.9982, 0.8325, 0.5705], ["C", 0.9991, 0.3359, 0.5705], ["Si", 0.1663, 0.6673, 0.531], ["Si", 0.3329, 0.0003, 0.5303], ["Si", 0.1658, 0.1659, 0.5307], ["Si", 0.3326, 0.5009, 0.5309], ["Si", 0.4994, 0.8331, 0.5302], ["Si", 0.5, 0.3333, 0.5303], ["Si", 0.6659, 0.6664, 0.53], ["Si", 0.8338, 0.0006, 0.5302], ["Si", 0.6674, 0.1678, 0.53], ["Si", 0.8331, 0.4996, 0.5304], ["Si", 0.0, 0.8333, 0.5304], ["Si", 0.9997, 0.3339, 0.5306], ["C", 0.1667, 0.5, 0.517], ["C", 0.3333, 0.8333, 0.517], ["C", 0.1667, 1.0, 0.517], ["C", 0.3333, 0.3333, 0.517], ["C", 0.5, 0.6667, 0.517], ["C", 0.5, 0.1667, 0.517], ["C", 0.6667, 0.5, 0.517], ["C", 0.8333, 0.8333, 0.517], ["C", 0.6667, 1.0, 0.517], ["C", 0.8333, 0.3333, 0.517], ["C", 0.0, 0.6667, 0.517], ["C", 0.0, 0.1667, 0.517], ["Si", 0.1667, 0.5, 0.4766], ["Si", 0.3333, 0.8333, 0.4766], ["Si", 0.1667, 1.0, 0.4766], ["Si", 0.3333, 0.3333, 0.4766], ["Si", 0.5, 0.6667, 0.4766], ["Si", 0.5, 0.1667, 0.4766], ["Si", 0.6667, 0.5, 0.4766], ["Si", 0.8333, 0.8333, 0.4766], ["Si", 0.6667, 1.0, 0.4766], ["Si", 0.8333, 0.3333, 0.4766], ["Si", 0.0, 0.6667, 0.4766], ["Si", 0.0, 0.1667, 0.4766], ["C", 0.1667, 0.6667, 0.4632], ["C", 0.3333, 0.0, 0.4632], ["C", 0.1667, 0.1667, 0.4632], ["C", 0.3333, 0.5, 0.4632], ["C", 0.5, 0.8333, 0.4632], ["C", 0.5, 0.3333, 0.4632], ["C", 0.6667, 0.6667, 0.4632], ["C", 0.8333, 0.0, 0.4632], ["C", 0.6667, 0.1667, 0.4632], ["C", 0.8333, 0.5, 0.4632], ["C", 0.0, 0.8333, 0.4632], ["C", 0.0, 0.3333, 0.4632], ["Si", 0.1667, 0.6667, 0.423], ["Si", 0.3333, 0.0, 0.423], ["Si", 0.1667, 0.1667, 0.423], ["Si", 0.3333, 0.5, 0.423], ["Si", 0.5, 0.8333, 0.423], ["Si", 0.5, 0.3333, 0.423], ["Si", 0.6667, 0.6667, 0.423], ["Si", 0.8333, 0.0, 0.423], ["Si", 0.6667, 0.1667, 0.423], ["Si", 0.8333, 0.5, 0.423], ["Si", 0.0, 0.8333, 0.423], ["Si", 0.0, 0.3333, 0.423], ["C", 1.0, 0.5, 0.4097], ["C", 0.1667, 0.8333, 0.4097], ["C", 0.0, 0.0, 0.4097], ["C", 0.1667, 0.3333, 0.4097], ["C", 0.3333, 0.6667, 0.4097], ["C", 0.3333, 0.1667, 0.4097], ["C", 0.5, 0.5, 0.4097], ["C", 0.6667, 0.8333, 0.4097], ["C", 0.5, 1.0, 0.4097], ["C", 0.6667, 0.3333, 0.4097], ["C", 0.8333, 0.6667, 0.4097], ["C", 0.8333, 0.1667, 0.4097], ["Si", 1.0, 0.5, 0.3693], ["Si", 0.1667, 0.8333, 0.3693], ["Si", 0.0, 0.0, 0.3693], ["Si", 0.1667, 0.3333, 0.3693], ["Si", 0.3333, 0.6667, 0.3693], ["Si", 0.3333, 0.1667, 0.3693], ["Si", 0.5, 0.5, 0.3693], ["Si", 0.6667, 0.8333, 0.3693], ["Si", 0.5, 1.0, 0.3693], ["Si", 0.6667, 0.3333, 0.3693], ["Si", 0.8333, 0.6667, 0.3693], ["Si", 0.8333, 0.1667, 0.3693], ["C", 0.1667, 0.6667, 0.3559], ["C", 0.3333, 0.0, 0.3559], ["C", 0.1667, 0.1667, 0.3559], ["C", 0.3333, 0.5, 0.3559], ["C", 0.5, 0.8333, 0.3559], ["C", 0.5, 0.3333, 0.3559], ["C", 0.6667, 0.6667, 0.3559], ["C", 0.8333, 0.0, 0.3559], ["C", 0.6667, 0.1667, 0.3559], ["C", 0.8333, 0.5, 0.3559], ["C", 0.0, 0.8333, 0.3559], ["C", 0.0, 0.3333, 0.3559], ["H", 0.1667, 0.6667, 0.3331], ["H", 0.3333, 0.0, 0.3331], ["H", 0.1667, 0.1667, 0.3331], ["H", 0.3333, 0.5, 0.3331], ["H", 0.5, 0.8333, 0.3331], ["H", 0.5, 0.3333, 0.3331], ["H", 0.6667, 0.6667, 0.3331], ["H", 0.8333, 0.0, 0.3331], ["H", 0.6667, 0.1667, 0.3331], ["H", 0.8333, 0.5, 0.3331], ["H", 0.0, 0.8333, 0.3331], ["H", 0.0, 0.3333, 0.3331], ["Si", 0.9981, 0.5015, 0.0012], ["Si", 0.1678, 0.8353, 0.9994], ["Si", 0.0011, 0.002, 0.9998], ["Si", 0.1711, 0.3411, 0.0003], ["Si", 0.3339, 0.6648, 0.9995], ["Si", 0.3348, 0.1664, 0.0001], ["Si", 0.503, 0.498, 0.9981], ["Si", 0.6764, 0.8423, 0.996], ["Si", 0.5019, 0.0037, 0.999], ["Si", 0.6719, 0.3368, 0.0019], ["Si", 0.8348, 0.666, 0.0003], ["Si", 0.8357, 0.1697, 0.9993], ["C", 0.168, 0.6681, 0.0129], ["C", 0.3345, 0.001, 0.0135], ["C", 0.1689, 0.1703, 0.0126], ["C", 0.3391, 0.5023, 0.0137], ["C", 0.5032, 0.835, 0.0109], ["C", 0.5015, 0.3325, 0.0132], ["C", 0.668, 0.6696, 0.0112], ["C", 0.8368, 0.0038, 0.0132], ["C", 0.6687, 0.1683, 0.0134], ["C", 0.8346, 0.5024, 0.0159], ["C", 0.0003, 0.8347, 0.0131], ["C", 0.002, 0.3363, 0.0134], ["Si", 0.1669, 0.6671, 0.0533], ["Si", 0.3336, 0.0001, 0.0535], ["Si", 0.1669, 0.1673, 0.0533], ["Si", 0.3348, 0.5006, 0.0535], ["Si", 0.501, 0.8335, 0.0524], ["Si", 0.5, 0.3332, 0.0535], ["Si", 0.6666, 0.6677, 0.0524], ["Si", 0.8336, 0.0002, 0.0532], ["Si", 0.667, 0.1667, 0.0535], ["Si", 0.8336, 0.5005, 0.0547], ["Si", 0.9997, 0.8334, 0.0534], ["Si", 0.0001, 0.3336, 0.0535], ["C", 0.1667, 0.5, 0.0669], ["C", 0.3333, 0.8333, 0.0669], ["C", 0.1667, 1.0, 0.0669], ["C", 0.3333, 0.3333, 0.0669], ["C", 0.5, 0.6667, 0.0669], ["C", 0.5, 0.1667, 0.0669], ["C", 0.6667, 0.5, 0.0669], ["C", 0.8333, 0.8333, 0.0669], ["C", 0.6667, 1.0, 0.0669], ["C", 0.8333, 0.3333, 0.0669], ["C", 0.0, 0.6667, 0.0669], ["C", 0.0, 0.1667, 0.0669], ["Si", 0.1667, 0.5, 0.1073], ["Si", 0.3333, 0.8333, 0.1073], ["Si", 0.1667, 1.0, 0.1073], ["Si", 0.3333, 0.3333, 0.1073], ["Si", 0.5, 0.6667, 0.1073], ["Si", 0.5, 0.1667, 0.1073], ["Si", 0.6667, 0.5, 0.1073], ["Si", 0.8333, 0.8333, 0.1073], ["Si", 0.6667, 1.0, 0.1073], ["Si", 0.8333, 0.3333, 0.1073], ["Si", 0.0, 0.6667, 0.1073], ["Si", 0.0, 0.1667, 0.1073], ["C", 0.1667, 0.6667, 0.1207], ["C", 0.3333, 0.0, 0.1207], ["C", 0.1667, 0.1667, 0.1207], ["C", 0.3333, 0.5, 0.1207], ["C", 0.5, 0.8333, 0.1207], ["C", 0.5, 0.3333, 0.1207], ["C", 0.6667, 0.6667, 0.1207], ["C", 0.8333, 0.0, 0.1207], ["C", 0.6667, 0.1667, 0.1207], ["C", 0.8333, 0.5, 0.1207], ["C", 0.0, 0.8333, 0.1207], ["C", 0.0, 0.3333, 0.1207], ["Si", 0.1667, 0.6667, 0.161], ["Si", 0.3333, 0.0, 0.161], ["Si", 0.1667, 0.1667, 0.161], ["Si", 0.3333, 0.5, 0.161], ["Si", 0.5, 0.8333, 0.161], ["Si", 0.5, 0.3333, 0.161], ["Si", 0.6667, 0.6667, 0.161], ["Si", 0.8333, 0.0, 0.161], ["Si", 0.6667, 0.1667, 0.161], ["Si", 0.8333, 0.5, 0.161], ["Si", 0.0, 0.8333, 0.161], ["Si", 0.0, 0.3333, 0.161], ["C", 1.0, 0.5, 0.1742], ["C", 0.1667, 0.8333, 0.1742], ["C", 0.0, 0.0, 0.1742], ["C", 0.1667, 0.3333, 0.1742], ["C", 0.3333, 0.6667, 0.1742], ["C", 0.3333, 0.1667, 0.1742], ["C", 0.5, 0.5, 0.1742], ["C", 0.6667, 0.8333, 0.1742], ["C", 0.5, 1.0, 0.1742], ["C", 0.6667, 0.3333, 0.1742], ["C", 0.8333, 0.6667, 0.1742], ["C", 0.8333, 0.1667, 0.1742], ["Si", 1.0, 0.5, 0.2146], ["Si", 0.1667, 0.8333, 0.2146], ["Si", 0.0, 0.0, 0.2146], ["Si", 0.1667, 0.3333, 0.2146], ["Si", 0.3333, 0.6667, 0.2146], ["Si", 0.3333, 0.1667, 0.2146], ["Si", 0.5, 0.5, 0.2146], ["Si", 0.6667, 0.8333, 0.2146], ["Si", 0.5, 1.0, 0.2146], ["Si", 0.6667, 0.3333, 0.2146], ["Si", 0.8333, 0.6667, 0.2146], ["Si", 0.8333, 0.1667, 0.2146], ["C", 0.1667, 0.6667, 0.228], ["C", 0.3333, 0.0, 0.228], ["C", 0.1667, 0.1667, 0.228], ["C", 0.3333, 0.5, 0.228], ["C", 0.5, 0.8333, 0.228], ["C", 0.5, 0.3333, 0.228], ["C", 0.6667, 0.6667, 0.228], ["C", 0.8333, 0.0, 0.228], ["C", 0.6667, 0.1667, 0.228], ["C", 0.8333, 0.5, 0.228], ["C", 0.0, 0.8333, 0.228], ["C", 0.0, 0.3333, 0.228], ["H", 0.1667, 0.6667, 0.2508], ["H", 0.3333, 0.0, 0.2508], ["H", 0.1667, 0.1667, 0.2508], ["H", 0.3333, 0.5, 0.2508], ["H", 0.5, 0.8333, 0.2508], ["H", 0.5, 0.3333, 0.2508], ["H", 0.6667, 0.6667, 0.2508], ["H", 0.8333, 0.0, 0.2508], ["H", 0.6667, 0.1667, 0.2508], ["H", 0.8333, 0.5, 0.2508], ["H", 0.0, 0.8333, 0.2508], ["H", 0.0, 0.3333, 0.2508], ["O", 0.6223, 0.126, 0.855], ["O", 0.3092, 0.6374, 0.965], ["O", 0.387, 0.9481, 0.7955], ["O", 0.8683, 0.6882, 0.8643], ["O", 0.6944, 0.0672, 0.6654], ["O", 0.4882, 0.1671, 0.6605], ["O", 0.0484, 0.0509, 0.8597], ["Ga", 0.8292, 0.0227, 0.6997], ["Ga", 0.3267, 0.8496, 0.8768], ["O", 0.4535, 0.6571, 0.7717], ["Ga", 0.1413, 0.3119, 0.9138], ["O", 0.607, 0.6646, 0.8231], ["B", 0.8343, 0.4994, 0.9639], ["O", 0.7731, 0.7829, 0.7734], ["O", 0.0797, 0.4191, 0.6698], ["O", 0.8257, 0.1607, 0.6185], ["B", 0.4464, 0.181, 0.7243], ["O", 0.6213, 0.9024, 0.7085], ["O", 0.916, 0.0244, 0.8193], ["Ga", 0.5977, 0.618, 0.7839], ["Ga", 0.2563, 0.5062, 0.7873], ["Ga", 0.5011, 0.7497, 0.7339], ["Ga", 0.4425, 0.9829, 0.7552], ["Ga", 0.7099, 0.6757, 0.6947], ["O", 0.6697, 0.8376, 0.6175], ["O", 0.8335, 0.1714, 0.965], ["O", 0.4786, 0.8191, 0.8643], ["Ga", 0.0653, 0.3766, 0.7082], ["O", 0.6199, 0.9285, 0.8138], ["O", 0.3735, 0.8592, 0.6611], ["O", 0.6654, 0.3329, 0.6191], ["O", 0.9182, 0.1037, 0.7693], ["O", 0.0014, 0.6968, 0.6672], ["O", 0.9928, 0.4986, 0.619], ["Ga", 0.9143, 0.3632, 0.8141], ["Ga", 0.2035, 0.0666, 0.8769], ["B", 0.9184, 0.9957, 0.848], ["Ga", 0.3963, 0.4097, 0.8802], ["Ga", 0.0289, 0.6546, 0.7869], ["O", 0.082, 0.7649, 0.8185], ["O", 0.3037, 0.3223, 0.6688], ["O", 0.1661, 0.8458, 0.9652], ["Ga", 0.0793, 0.1792, 0.796], ["O", 0.5362, 0.6159, 0.716], ["O", 0.2113, 0.3859, 0.873], ["Ga", 0.7958, 0.1739, 0.7533], ["Ga", 0.123, 0.2819, 0.6548], ["O", 0.996, 0.1327, 0.9157], ["Ga", 0.8861, 0.7741, 0.7426], ["O", 0.835, 0.6289, 0.9657], ["O", 0.5661, 0.2545, 0.9179], ["O", 0.7906, 0.6003, 0.7209], ["O", 0.1907, 0.4958, 0.924], ["Ga", 0.5755, 0.0846, 0.8142], ["Ga", 0.9545, 0.796, 0.6415], ["B", 0.3971, 0.7538, 0.6463], ["O", 0.3023, 0.6015, 0.8239], ["O", 0.3928, 0.1374, 0.7525], ["O", 0.4995, 0.0157, 0.9649], ["O", 0.2794, 0.9669, 0.8538], ["Ga", 0.6547, 0.982, 0.876], ["O", 0.5001, 0.4929, 0.6183], ["O", 0.5882, 0.5138, 0.6692], ["O", 0.8936, 0.2029, 0.7181], ["Ga", 0.4642, 0.3312, 0.6476], ["O", 0.4452, 0.9958, 0.9002], ["Ga", 0.5768, 0.085, 0.9314], ["O", 0.5095, 0.018, 0.6165], ["O", 0.5673, 0.4428, 0.7731], ["O", 0.5, 0.4762, 0.9638], ["Ga", 0.7067, 0.6932, 0.8586], ["O", 0.4751, 0.705, 0.6595], ["Ga", 0.8094, 0.4414, 0.7119], ["O", 0.8565, 0.8728, 0.7148], ["Ga", 0.4897, 0.7491, 0.8285], ["Ga", 0.6836, 0.2193, 0.647], ["Ga", 0.3558, 0.0082, 0.6365], ["O", 0.0747, 0.3484, 0.8083], ["O", 0.625, 0.9978, 0.7597], ["O", 0.1794, 0.3715, 0.9656], ["O", 0.1706, 0.8692, 0.6198], ["O", 0.2672, 0.3373, 0.7815], ["O", 0.008, 0.0058, 0.9646], ["Ga", 0.8491, 0.039, 0.9419], ["Ga", 0.6057, 0.6599, 0.6415], ["O", 0.3344, 0.7032, 0.6199], ["Ga", 0.9807, 0.521, 0.6568], ["O", 0.8597, 0.4961, 0.7974], ["O", 0.7445, 0.3208, 0.7449], ["O", 0.9776, 0.4651, 0.8474], ["O", 0.9619, 0.4966, 0.9665], ["Ga", 0.1575, 0.9899, 0.9462], ["O", 0.7604, 0.2154, 0.7959], ["O", 0.0158, 0.5197, 0.7172], ["O", 0.3868, 0.237, 0.8665], ["O", 0.5325, 0.2359, 0.8044], ["O", 0.8173, 0.6623, 0.6173], ["O", 0.3289, 0.1612, 0.9643], ["O", 0.349, 0.8006, 0.7338], ["O", 0.4646, 0.3012, 0.7126], ["O", 0.9718, 0.9714, 0.6199], ["Ga", 0.5098, 0.174, 0.8802], ["O", 0.8, 0.3817, 0.6744], ["O", 0.7836, 0.7979, 0.6617], ["O", 0.4839, 0.077, 0.7154], ["O", 0.1464, 0.5866, 0.7722], ["O", 0.2063, 0.0956, 0.8001], ["O", 0.34, 0.1722, 0.619], ["O", 0.7013, 0.3686, 0.9667], ["Ga", 0.3848, 0.2529, 0.7835], ["O", 0.7071, 0.8693, 0.962], ["Ga", 0.2374, 0.9548, 0.8151], ["Ga", 0.1545, 0.673, 0.7365], ["Ga", 0.4591, 0.3209, 0.941], ["Ga", 0.1729, 0.5126, 0.8549], ["O", 0.0492, 0.7621, 0.7541], ["Ga", 0.6856, 0.3625, 0.7799], ["Ga", 0.8179, 0.0027, 0.6391], ["O", 0.1678, 0.6736, 0.8729], ["O", 0.7819, 0.9102, 0.8623], ["Ga", 0.3935, 0.4262, 0.7028], ["O", 0.1796, 0.9731, 0.9094], ["O", 0.5551, 0.5813, 0.8806], ["O", 0.158, 0.3213, 0.6181], ["O", 0.2407, 0.4266, 0.7222], ["B", 0.2277, 0.5064, 0.9516], ["Ga", 0.7703, 0.9506, 0.7899], ["O", 0.7049, 0.0403, 0.9132], ["Ga", 0.5245, 0.9761, 0.6869], ["O", 0.9612, 0.1028, 0.6681], ["O", 0.3267, 0.3202, 0.9153], ["Ga", 0.005, 0.655, 0.8529]]}, "structure_after_r2scan": {"lattice_angstrom": [[9.228, 5.328, 0.0], [-9.228, 5.328, 0.0], [0.0, 0.0, 46.932]], "sites_fractional": [["Si", 0.9967, 0.4981, 0.5851], ["Si", 0.1652, 0.8358, 0.5846], ["Si", 0.9953, 0.9931, 0.5846], ["Si", 0.1618, 0.3287, 0.5844], ["Si", 0.3318, 0.6706, 0.5853], ["Si", 0.3322, 0.1659, 0.5838], ["Si", 0.4968, 0.4966, 0.5834], ["Si", 0.665, 0.8322, 0.5828], ["Si", 0.5028, 0.0021, 0.5823], ["Si", 0.6647, 0.3322, 0.5845], ["Si", 0.8283, 0.6618, 0.583], ["Si", 0.8317, 0.1672, 0.5835], ["C", 0.1646, 0.6674, 0.572], ["C", 0.3326, 0.9993, 0.5705], ["C", 0.1634, 0.162, 0.5713], ["C", 0.3301, 0.5003, 0.5721], ["C", 0.4989, 0.8326, 0.5704], ["C", 0.4981, 0.3318, 0.5705], ["C", 0.6627, 0.6645, 0.5701], ["C", 0.8326, 0.9999, 0.5708], ["C", 0.6676, 0.1686, 0.5699], ["C", 0.8307, 0.4971, 0.5706], ["C", 0.9975, 0.8301, 0.5707], ["C", 0.9984, 0.3329, 0.5708], ["Si", 0.1661, 0.6667, 0.531], ["Si", 0.3328, 0.9996, 0.5303], ["Si", 0.1658, 0.1653, 0.5307], ["Si", 0.3325, 0.5004, 0.5309], ["Si", 0.4995, 0.8327, 0.5302], ["Si", 0.4998, 0.3329, 0.5303], ["Si", 0.6656, 0.6661, 0.5301], ["Si", 0.8336, 0.0003, 0.5303], ["Si", 0.6673, 0.1677, 0.5301], ["Si", 0.8327, 0.499, 0.5305], ["Si", 1.0, 0.8328, 0.5304], ["Si", 0.9995, 0.3333, 0.5306], ["C", 0.1667, 0.5, 0.517], ["C", 0.3333, 0.8333, 0.517], ["C", 0.1667, 1.0, 0.517], ["C", 0.3333, 0.3333, 0.517], ["C", 0.5, 0.6667, 0.517], ["C", 0.5, 0.1667, 0.517], ["C", 0.6667, 0.5, 0.517], ["C", 0.8333, 0.8333, 0.517], ["C", 0.6667, 1.0, 0.517], ["C", 0.8333, 0.3333, 0.517], ["C", 0.0, 0.6667, 0.517], ["C", 0.0, 0.1667, 0.517], ["Si", 0.1667, 0.5, 0.4766], ["Si", 0.3333, 0.8333, 0.4766], ["Si", 0.1667, 1.0, 0.4766], ["Si", 0.3333, 0.3333, 0.4766], ["Si", 0.5, 0.6667, 0.4766], ["Si", 0.5, 0.1667, 0.4766], ["Si", 0.6667, 0.5, 0.4766], ["Si", 0.8333, 0.8333, 0.4766], ["Si", 0.6667, 1.0, 0.4766], ["Si", 0.8333, 0.3333, 0.4766], ["Si", 0.0, 0.6667, 0.4766], ["Si", 0.0, 0.1667, 0.4766], ["C", 0.1667, 0.6667, 0.4632], ["C", 0.3333, 0.0, 0.4632], ["C", 0.1667, 0.1667, 0.4632], ["C", 0.3333, 0.5, 0.4632], ["C", 0.5, 0.8333, 0.4632], ["C", 0.5, 0.3333, 0.4632], ["C", 0.6667, 0.6667, 0.4632], ["C", 0.8333, 0.0, 0.4632], ["C", 0.6667, 0.1667, 0.4632], ["C", 0.8333, 0.5, 0.4632], ["C", 0.0, 0.8333, 0.4632], ["C", 0.0, 0.3333, 0.4632], ["Si", 0.1667, 0.6667, 0.423], ["Si", 0.3333, 0.0, 0.423], ["Si", 0.1667, 0.1667, 0.423], ["Si", 0.3333, 0.5, 0.423], ["Si", 0.5, 0.8333, 0.423], ["Si", 0.5, 0.3333, 0.423], ["Si", 0.6667, 0.6667, 0.423], ["Si", 0.8333, 0.0, 0.423], ["Si", 0.6667, 0.1667, 0.423], ["Si", 0.8333, 0.5, 0.423], ["Si", 0.0, 0.8333, 0.423], ["Si", 0.0, 0.3333, 0.423], ["C", 1.0, 0.5, 0.4097], ["C", 0.1667, 0.8333, 0.4097], ["C", 0.0, 0.0, 0.4097], ["C", 0.1667, 0.3333, 0.4097], ["C", 0.3333, 0.6667, 0.4097], ["C", 0.3333, 0.1667, 0.4097], ["C", 0.5, 0.5, 0.4097], ["C", 0.6667, 0.8333, 0.4097], ["C", 0.5, 1.0, 0.4097], ["C", 0.6667, 0.3333, 0.4097], ["C", 0.8333, 0.6667, 0.4097], ["C", 0.8333, 0.1667, 0.4097], ["Si", 1.0, 0.5, 0.3693], ["Si", 0.1667, 0.8333, 0.3693], ["Si", 0.0, 0.0, 0.3693], ["Si", 0.1667, 0.3333, 0.3693], ["Si", 0.3333, 0.6667, 0.3693], ["Si", 0.3333, 0.1667, 0.3693], ["Si", 0.5, 0.5, 0.3693], ["Si", 0.6667, 0.8333, 0.3693], ["Si", 0.5, 1.0, 0.3693], ["Si", 0.6667, 0.3333, 0.3693], ["Si", 0.8333, 0.6667, 0.3693], ["Si", 0.8333, 0.1667, 0.3693], ["C", 0.1667, 0.6667, 0.3559], ["C", 0.3333, 0.0, 0.3559], ["C", 0.1667, 0.1667, 0.3559], ["C", 0.3333, 0.5, 0.3559], ["C", 0.5, 0.8333, 0.3559], ["C", 0.5, 0.3333, 0.3559], ["C", 0.6667, 0.6667, 0.3559], ["C", 0.8333, 0.0, 0.3559], ["C", 0.6667, 0.1667, 0.3559], ["C", 0.8333, 0.5, 0.3559], ["C", 0.0, 0.8333, 0.3559], ["C", 0.0, 0.3333, 0.3559], ["H", 0.1667, 0.6667, 0.3331], ["H", 0.3333, 0.0, 0.3331], ["H", 0.1667, 0.1667, 0.3331], ["H", 0.3333, 0.5, 0.3331], ["H", 0.5, 0.8333, 0.3331], ["H", 0.5, 0.3333, 0.3331], ["H", 0.6667, 0.6667, 0.3331], ["H", 0.8333, 0.0, 0.3331], ["H", 0.6667, 0.1667, 0.3331], ["H", 0.8333, 0.5, 0.3331], ["H", 0.0, 0.8333, 0.3331], ["H", 0.0, 0.3333, 0.3331], ["Si", 0.9975, 0.5, 0.0012], ["Si", 0.1675, 0.8338, 0.9997], ["Si", 0.0014, 0.0007, 0.0003], ["Si", 0.1706, 0.3395, 0.0004], ["Si", 0.3333, 0.6641, 0.9999], ["Si", 0.3347, 0.165, 0.0007], ["Si", 0.5027, 0.4973, 0.9985], ["Si", 0.6759, 0.8399, 0.9965], ["Si", 0.5013, 0.0021, 0.9993], ["Si", 0.6703, 0.3351, 0.0024], ["Si", 0.8343, 0.6657, 0.0005], ["Si", 0.8342, 0.1678, 0.9993], ["C", 0.1673, 0.6667, 0.0129], ["C", 0.3343, 0.9996, 0.0137], ["C", 0.1689, 0.1695, 0.0126], ["C", 0.3385, 0.5013, 0.0136], ["C", 0.5029, 0.8337, 0.0109], ["C", 0.501, 0.3316, 0.0134], ["C", 0.6676, 0.6684, 0.0114], ["C", 0.8367, 0.0029, 0.0132], ["C", 0.6684, 0.1673, 0.0134], ["C", 0.8342, 0.5013, 0.0158], ["C", 0.0002, 0.8335, 0.0133], ["C", 0.0013, 0.3346, 0.013], ["Si", 0.1666, 0.6667, 0.0534], ["Si", 0.3336, 0.9998, 0.0536], ["Si", 0.1669, 0.1673, 0.0534], ["Si", 0.3347, 0.5003, 0.0536], ["Si", 0.5008, 0.8332, 0.0525], ["Si", 0.4999, 0.3328, 0.0537], ["Si", 0.6665, 0.6674, 0.0527], ["Si", 0.8336, 0.0002, 0.0533], ["Si", 0.6669, 0.1665, 0.0536], ["Si", 0.8335, 0.5003, 0.0548], ["Si", 0.9995, 0.833, 0.0535], ["Si", 1.0, 0.3333, 0.0535], ["C", 0.1667, 0.5, 0.0669], ["C", 0.3333, 0.8333, 0.0669], ["C", 0.1667, 1.0, 0.0669], ["C", 0.3333, 0.3333, 0.0669], ["C", 0.5, 0.6667, 0.0669], ["C", 0.5, 0.1667, 0.0669], ["C", 0.6667, 0.5, 0.0669], ["C", 0.8333, 0.8333, 0.0669], ["C", 0.6667, 1.0, 0.0669], ["C", 0.8333, 0.3333, 0.0669], ["C", 0.0, 0.6667, 0.0669], ["C", 0.0, 0.1667, 0.0669], ["Si", 0.1667, 0.5, 0.1073], ["Si", 0.3333, 0.8333, 0.1073], ["Si", 0.1667, 1.0, 0.1073], ["Si", 0.3333, 0.3333, 0.1073], ["Si", 0.5, 0.6667, 0.1073], ["Si", 0.5, 0.1667, 0.1073], ["Si", 0.6667, 0.5, 0.1073], ["Si", 0.8333, 0.8333, 0.1073], ["Si", 0.6667, 1.0, 0.1073], ["Si", 0.8333, 0.3333, 0.1073], ["Si", 0.0, 0.6667, 0.1073], ["Si", 0.0, 0.1667, 0.1073], ["C", 0.1667, 0.6667, 0.1207], ["C", 0.3333, 0.0, 0.1207], ["C", 0.1667, 0.1667, 0.1207], ["C", 0.3333, 0.5, 0.1207], ["C", 0.5, 0.8333, 0.1207], ["C", 0.5, 0.3333, 0.1207], ["C", 0.6667, 0.6667, 0.1207], ["C", 0.8333, 0.0, 0.1207], ["C", 0.6667, 0.1667, 0.1207], ["C", 0.8333, 0.5, 0.1207], ["C", 0.0, 0.8333, 0.1207], ["C", 0.0, 0.3333, 0.1207], ["Si", 0.1667, 0.6667, 0.161], ["Si", 0.3333, 0.0, 0.161], ["Si", 0.1667, 0.1667, 0.161], ["Si", 0.3333, 0.5, 0.161], ["Si", 0.5, 0.8333, 0.161], ["Si", 0.5, 0.3333, 0.161], ["Si", 0.6667, 0.6667, 0.161], ["Si", 0.8333, 0.0, 0.161], ["Si", 0.6667, 0.1667, 0.161], ["Si", 0.8333, 0.5, 0.161], ["Si", 0.0, 0.8333, 0.161], ["Si", 0.0, 0.3333, 0.161], ["C", 1.0, 0.5, 0.1742], ["C", 0.1667, 0.8333, 0.1742], ["C", 0.0, 0.0, 0.1742], ["C", 0.1667, 0.3333, 0.1742], ["C", 0.3333, 0.6667, 0.1742], ["C", 0.3333, 0.1667, 0.1742], ["C", 0.5, 0.5, 0.1742], ["C", 0.6667, 0.8333, 0.1742], ["C", 0.5, 1.0, 0.1742], ["C", 0.6667, 0.3333, 0.1742], ["C", 0.8333, 0.6667, 0.1742], ["C", 0.8333, 0.1667, 0.1742], ["Si", 1.0, 0.5, 0.2146], ["Si", 0.1667, 0.8333, 0.2146], ["Si", 0.0, 0.0, 0.2146], ["Si", 0.1667, 0.3333, 0.2146], ["Si", 0.3333, 0.6667, 0.2146], ["Si", 0.3333, 0.1667, 0.2146], ["Si", 0.5, 0.5, 0.2146], ["Si", 0.6667, 0.8333, 0.2146], ["Si", 0.5, 1.0, 0.2146], ["Si", 0.6667, 0.3333, 0.2146], ["Si", 0.8333, 0.6667, 0.2146], ["Si", 0.8333, 0.1667, 0.2146], ["C", 0.1667, 0.6667, 0.228], ["C", 0.3333, 0.0, 0.228], ["C", 0.1667, 0.1667, 0.228], ["C", 0.3333, 0.5, 0.228], ["C", 0.5, 0.8333, 0.228], ["C", 0.5, 0.3333, 0.228], ["C", 0.6667, 0.6667, 0.228], ["C", 0.8333, 0.0, 0.228], ["C", 0.6667, 0.1667, 0.228], ["C", 0.8333, 0.5, 0.228], ["C", 0.0, 0.8333, 0.228], ["C", 0.0, 0.3333, 0.228], ["H", 0.1667, 0.6667, 0.2508], ["H", 0.3333, 0.0, 0.2508], ["H", 0.1667, 0.1667, 0.2508], ["H", 0.3333, 0.5, 0.2508], ["H", 0.5, 0.8333, 0.2508], ["H", 0.5, 0.3333, 0.2508], ["H", 0.6667, 0.6667, 0.2508], ["H", 0.8333, 0.0, 0.2508], ["H", 0.6667, 0.1667, 0.2508], ["H", 0.8333, 0.5, 0.2508], ["H", 0.0, 0.8333, 0.2508], ["H", 0.0, 0.3333, 0.2508], ["O", 0.6277, 0.1158, 0.8564], ["O", 0.3097, 0.6354, 0.9652], ["O", 0.3914, 0.9356, 0.7969], ["O", 0.8659, 0.6631, 0.8652], ["O", 0.6959, 0.0512, 0.6662], ["O", 0.4896, 0.152, 0.6611], ["O", 0.0535, 0.0358, 0.8591], ["Ga", 0.8289, 0.0073, 0.6994], ["Ga", 0.3327, 0.842, 0.8793], ["O", 0.4543, 0.6401, 0.7725], ["Ga", 0.1513, 0.3055, 0.9171], ["O", 0.6134, 0.6551, 0.824], ["B", 0.8322, 0.4987, 0.9641], ["O", 0.7734, 0.7724, 0.7737], ["O", 0.0804, 0.4055, 0.6697], ["O", 0.8187, 0.1561, 0.6191], ["B", 0.4513, 0.167, 0.7257], ["O", 0.6194, 0.8882, 0.7099], ["O", 0.9158, 0.0106, 0.8198], ["Ga", 0.6013, 0.6063, 0.7849], ["Ga", 0.2599, 0.4928, 0.7894], ["Ga", 0.4977, 0.7274, 0.7337], ["Ga", 0.4489, 0.968, 0.7566], ["Ga", 0.7156, 0.6608, 0.695], ["O", 0.6692, 0.8322, 0.6183], ["O", 0.8275, 0.1645, 0.9646], ["O", 0.4842, 0.811, 0.866], ["Ga", 0.0717, 0.3633, 0.7079], ["O", 0.6215, 0.9154, 0.8152], ["O", 0.373, 0.8484, 0.6617], ["O", 0.6557, 0.3245, 0.62], ["O", 0.9231, 0.0956, 0.7704], ["O", 0.997, 0.6809, 0.6674], ["O", 0.9895, 0.4915, 0.6191], ["Ga", 0.9189, 0.3487, 0.8165], ["Ga", 0.2093, 0.0585, 0.8776], ["B", 0.9219, 0.9824, 0.8484], ["Ga", 0.4011, 0.3991, 0.8818], ["Ga", 0.0307, 0.6403, 0.7888], ["O", 0.0875, 0.7516, 0.8202], ["O", 0.307, 0.3039, 0.6681], ["O", 0.1659, 0.8421, 0.9655], ["Ga", 0.0828, 0.1652, 0.7971], ["O", 0.5437, 0.6013, 0.7171], ["O", 0.2166, 0.3724, 0.8742], ["Ga", 0.804, 0.1645, 0.7534], ["Ga", 0.1284, 0.2705, 0.6547], ["O", 0.0001, 0.1293, 0.9164], ["Ga", 0.8874, 0.7607, 0.7433], ["O", 0.8344, 0.6283, 0.9658], ["O", 0.5769, 0.2504, 0.9184], ["O", 0.7967, 0.5871, 0.7215], ["O", 0.2015, 0.494, 0.9235], ["Ga", 0.5791, 0.0726, 0.8161], ["Ga", 0.9575, 0.785, 0.6413], ["B", 0.3948, 0.7422, 0.6467], ["O", 0.3082, 0.588, 0.8259], ["O", 0.4015, 0.1258, 0.7542], ["O", 0.4982, 0.0132, 0.965], ["O", 0.2851, 0.956, 0.8551], ["Ga", 0.6613, 0.9721, 0.8771], ["O", 0.5024, 0.489, 0.6186], ["O", 0.5831, 0.4987, 0.6703], ["O", 0.8996, 0.1888, 0.7184], ["Ga", 0.473, 0.3208, 0.6457], ["O", 0.4498, 0.99, 0.9021], ["Ga", 0.591, 0.0841, 0.933], ["O", 0.5113, 0.0143, 0.617], ["O", 0.5742, 0.431, 0.7753], ["O", 0.4998, 0.4752, 0.9641], ["Ga", 0.7122, 0.6815, 0.8597], ["O", 0.4705, 0.691, 0.6603], ["Ga", 0.8141, 0.4267, 0.7125], ["O", 0.8601, 0.861, 0.7155], ["Ga", 0.4951, 0.7369, 0.8307], ["Ga", 0.6787, 0.1964, 0.6448], ["Ga", 0.3536, 0.9976, 0.6369], ["O", 0.0782, 0.3332, 0.8097], ["O", 0.6345, 0.9907, 0.7616], ["O", 0.1794, 0.369, 0.9652], ["O", 0.1674, 0.8619, 0.6203], ["O", 0.2718, 0.3247, 0.7829], ["O", 0.0099, 0.0041, 0.9648], ["Ga", 0.8541, 0.0327, 0.9431], ["Ga", 0.6053, 0.6529, 0.6421], ["O", 0.3351, 0.6971, 0.6201], ["Ga", 0.977, 0.5048, 0.6569], ["O", 0.8638, 0.4818, 0.7998], ["O", 0.7525, 0.3106, 0.7465], ["O", 0.9863, 0.4533, 0.8493], ["O", 0.9576, 0.4921, 0.9665], ["Ga", 0.1625, 0.9889, 0.947], ["O", 0.7634, 0.2039, 0.7983], ["O", 0.0201, 0.5036, 0.7185], ["O", 0.3932, 0.2274, 0.8677], ["O", 0.5352, 0.2226, 0.8062], ["O", 0.8168, 0.6573, 0.6175], ["O", 0.3313, 0.1597, 0.9647], ["O", 0.3501, 0.7832, 0.736], ["O", 0.4688, 0.2863, 0.7138], ["O", 0.9706, 0.9661, 0.62], ["Ga", 0.5167, 0.1658, 0.8818], ["O", 0.8, 0.3654, 0.6752], ["O", 0.7823, 0.7827, 0.6627], ["O", 0.4849, 0.0598, 0.7168], ["O", 0.1475, 0.5705, 0.7742], ["O", 0.2099, 0.0813, 0.801], ["O", 0.3417, 0.1641, 0.6192], ["O", 0.6963, 0.3678, 0.9667], ["Ga", 0.3897, 0.2408, 0.7846], ["O", 0.7081, 0.8642, 0.9624], ["Ga", 0.242, 0.9421, 0.8166], ["Ga", 0.1552, 0.6558, 0.7385], ["Ga", 0.4733, 0.3195, 0.943], ["Ga", 0.1807, 0.503, 0.8577], ["O", 0.048, 0.7444, 0.7557], ["Ga", 0.6906, 0.3479, 0.782], ["Ga", 0.8212, 0.9978, 0.6386], ["O", 0.1757, 0.6655, 0.8744], ["O", 0.7871, 0.8983, 0.8633], ["Ga", 0.4039, 0.4132, 0.7011], ["O", 0.1792, 0.9651, 0.9101], ["O", 0.5559, 0.5734, 0.8807], ["O", 0.1535, 0.314, 0.6182], ["O", 0.2504, 0.4168, 0.7206], ["B", 0.2326, 0.5063, 0.9515], ["Ga", 0.7691, 0.9409, 0.79], ["O", 0.7114, 0.0329, 0.9137], ["Ga", 0.5252, 0.9629, 0.6874], ["O", 0.9628, 0.091, 0.6681], ["O", 0.336, 0.3133, 0.9171], ["Ga", 0.0111, 0.6419, 0.8548]]}, "definitions": "The barrier for holes is the channel's valence edge less the insulator's, and that for electrons is the insulator's conduction edge less the channel's. By our own rule, the glass's valence edge passes over one filled level for every 20 anions, which in oxides usually puts it 0.2 to 0.7 eV under the highest, and with nitrogen can put it further. Its conduction edge passes over up to as many empty levels that are spread over fewer than ten atoms.", "run_times": ["r²SCAN and HSE06 on the channel's crystal (8 atoms): 8 s on 16 vCPUs (Intel Xeon).", "melt, quench and vibrations of the glass with PET-MAD, 6 runs (125 atoms): 2,130 to 3,550 s each on 4 vCPUs (AMD EPYC).", "r²SCAN relaxation of the glass in the DFT code, 6 runs (125 atoms): 171 to 814 s each on 16 vCPUs (AMD EPYC, Intel Xeon).", "levels of the glass in the DFT code, once with HSE06 and twice with dielectric-dependent PBE0, 6 runs (125 atoms): 427 to 790 s each on 16 vCPUs (AMD EPYC, Intel Xeon).", "melt and quench of the insulator on the channel with PET-MAD, 10 runs (300 atoms): 989 to 1,889 s each on 16 vCPUs (AMD EPYC).", "r²SCAN relaxation of the stack in the DFT code, 10 runs (396 atoms): 195 to 596 s each on 16 vCPUs (AMD EPYC, Intel Xeon)."]}